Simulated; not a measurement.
{"property": "core-level binding energies and their shifts (XPS)", "surface": "bare Mo(110)", "species": "InCl3 (indium trichloride), after a reaction on the surface. It is split into In (bonded to the surface's Mo) and 3 × Cl (bonded to the surface's Mo). Within the adsorbate 3 In–Cl bonds opened.", "structure_from": "r²SCAN+rVV10 in our DFT code relaxed it, after a search with a learned potential. That search was for the whole adsorbate and met this product on the way, so other products may lie lower, and the barrier to it wasn't calculated. In that functional it lies at -6.41 eV from the clean slab and the free adsorbate.", "series": ["Core levels of the products of the adsorption of the compounds MCl3 on bare Mo(110), changing the central atom M", "Core levels of the products of the adsorption of InCl3 on the close-packed faces of bare metals, changing the metal", "Core levels of the products of the adsorption of InCl3 on the metals, nitrides and oxides that meet in selective deposition, changing the surface"], "slab": "The slab was cut from the bulk crystal, with 4 atomic layers. The lowest 2 are held at the bulk's places. Here its cell has 64 Mo, In and 3 Cl in all, on 1.12 nm², which makes 0.89 of the added species per nm².", "definition": "A binding energy is the energy that takes one electron out of that atom's core shell, with the other electrons relaxed and the nuclei held, as in the main line of an X-ray photoelectron spectrum (XPS). It counts from the Fermi level. For a shift from a gas, the clean face's work function is added. A shift is this line less the other, so that a positive one is a higher binding energy. Its initial-state part is the change in the depth of the shell's Kohn–Sham level without a hole, and its final-state part is the rest, which is negative where the hole is better screened. Satellites, multiplets and vibrations are left out.", "method": "Plane-wave PAW DFT in VASP 6.6.1, in r²SCAN, RPBE and PBEsol, all on that one structure, with a cutoff of 450 eV, real-space projectors, Gaussian smearing of 0.15 eV, a Γ-centred 3×3 mesh, and the Coulomb kernel cut off across the vacuum. The PAW files are Mo_sv, In_d and Cl_GW. Each energy is the difference of two self-consistent total energies, with and without the hole (ΔSCF). The hole is spherical and has no spin, and the rest of the core is frozen. The runs have no spin. The electron goes to the Fermi level. Our own classical correction, for a charge and its mirror image with the calculated dipole, takes out the repulsion of the hole's periodic images. Charges are Bader's, from critic2, and count the hole's own. They're only a rough guide to a shift, since a hole makes its atom's basin swell, and the border between two atoms of one element moves easily. So a species' gain of Bader electrons overstates what the hole draws from the slab, most of all where its atom is bonded to the surface. A bond here is a distance within about 0.4 Å of the sum of two covalent radii.", "scale": "The calculation gives only differences, so each functional is made to match one measured line of each element, which no shift depends on: In 3d5/2 at 443.9 eV from the Fermi level in indium (as given by the X-Ray Data Booklet); Cl 2p3/2 at 207.39 eV in HCl gas (as given by Beach, 1985); Mo 3d5/2 at 227.9 eV from the Fermi level in molybdenum (as given by the X-Ray Data Booklet).", "known_errors": "Our lab check was on faces of metals, clean and with atoms or small molecules. r²SCAN missed 19 measured shifts of the substrate's own top atoms by 0.07 eV on average, or 20% of their mean size (RPBE by 0.06 eV and PBEsol by 0.06 eV), and by 0.1 at most, and had the right sign in 15 of the 15 of 0.2 eV or more. It missed 34 binding energies by 0.20 eV on average, or 0.05% (RPBE by 0.26 eV and PBEsol by 0.27 eV), and by 0.7 at most. In a change of those from one species or surface to another it missed by 0.29 eV, or 23% of the changes' mean size. That met our own marks. It had no case like this one, with such a species on this sort of substrate, so these values' errors may be larger. The scale of In is set in a metallic crystal, and carries over to other materials less well. On such scales r²SCAN's binding energies of gases were off from measurements by -0.1 to +0.1 eV for Sn, -1.2 to -0.3 eV for Ti, -1.1 to -0.3 eV for Cr, +0.3 to +0.4 eV for Fe and +0.2 to +0.9 eV for Co (at most 0.3%), and no other element was tested. A distance between such a line and another element's has that error too, and shifts between like compounds should be surer. On the molecules by which we chose the PAW files, r²SCAN's shifts differed on average from those of all-electron PySCF, whose whole core relaxes, by 0.04 eV for In (2%; 3 molecules; 0.08 eV in the final-state part alone), 0.09 eV for Cl (3%; 7 molecules; 0.03 eV in the final-state part alone) and 0.17 eV for Mo (3%; 4 molecules; 0.04 eV in the final-state part alone). In tests on Al, Cu or Ru, a line moved by 0.02 eV on average and 0.07 at most with the holes twice as far apart, at the same coverage (6 holes, in PBEsol); by 0.01 eV on average and 0.02 at most with a finer k-mesh (6 holes, in PBEsol); by 0.04 eV on average and 0.14 at most with a cutoff of 600 eV and exact projectors (6 holes, in r²SCAN). At the top of a tall species the holes' distance moved one by 0.11 eV. No thicker slab of a metal was tested. No shift of a surface species from a free molecule was checked against measurements, and such a one also has the error of the face's vacuum level. The lines are for this coverage, and include the field of the species in the other cells. In three PBEsol tests outside metals, a quarter of the coverage moved a line by 0.14 to 0.37 eV, or 14 to 27% of the species' change to the vacuum level. A line also depends on its structure: bonds 0.02 Å shorter moved one molecule's Hf 4f by 0.22 eV.", "substrate": {"about": "Its own lines are of a hole in a supercell of 64 atoms of the bulk crystal, at the slab's calculated lattice. The scales' crystals have lattices of their own, so even a pure metal's line can differ a little from the one that sets its scale.", "binding_energy_eV": {"Mo 3d5/2": {"r²SCAN": 227.9, "RPBE": 227.9, "PBEsol": 227.9}}, "clean_face's_work_function_eV": {"r²SCAN": 4.63, "RPBE": 4.45, "PBEsol": 4.74}, "work_function_with_the_species_in_r²SCAN_eV": 4.39}, "lines": [{"line": "In 3d5/2", "atom": "In1", "which_is": "In, bonded to 4 Mo of the surface", "atoms_like_it_with_itself": 1, "bond_lengths_ang": {"surface Mo": [2.79, 2.79, 3.06, 3.15]}, "height_over_the_clean_face's_outermost_heavy_atom_ang": 2.3, "binding_energy_eV": {"r²SCAN": 443.2, "RPBE": 443.31, "PBEsol": 443.34}, "shifts": [{"from": "free InCl3's In bonded to 3 Cl", "eV": {"r²SCAN": -5.46, "RPBE": -5.3, "PBEsol": -5.08}, "initial-state_part_in_r²SCAN_eV": -1.77, "final-state_part_in_r²SCAN_eV": -3.69}], "in_r²SCAN": {"bader_charge_without_and_with_the_hole_e": [0.06, -0.05], "species'_gain_of_bader_electrons_with_the_hole": 1.09, "correction_for_the_hole's_images_already_included_eV": 0.0}}, {"line": "Cl 2p3/2", "atom": "Cl2", "which_is": "Cl, bonded to 3 Mo of the surface", "atoms_like_it_with_itself": 3, "bond_lengths_ang": {"surface Mo": [2.5, 2.52, 2.62]}, "height_over_the_clean_face's_outermost_heavy_atom_ang": 1.9, "binding_energy_eV": {"r²SCAN": 199.35, "RPBE": 199.38, "PBEsol": 199.42}, "shifts": [{"from": "free InCl3's Cl bonded to In", "eV": {"r²SCAN": -1.94, "RPBE": -2.01, "PBEsol": -1.8}, "initial-state_part_in_r²SCAN_eV": 0.95, "final-state_part_in_r²SCAN_eV": -2.89}], "in_r²SCAN": {"bader_charge_without_and_with_the_hole_e": [-0.64, -0.11], "species'_gain_of_bader_electrons_with_the_hole": 0.54, "range_of_the_like_atoms'_initial-state_shifts_from_this_one_eV": [-0.04, 0.04], "correction_for_the_hole's_images_already_included_eV": 0.0}}, {"line": "Mo 3d5/2", "atom": "Mo3", "which_is": "surface Mo bonded to 10 Mo, and to 2 Cl of the species", "atoms_like_it_with_itself": 1, "bond_lengths_ang": {"Mo": "2.67 to 3.17", "species Cl": [2.6, 2.62]}, "height_over_the_clean_face's_outermost_heavy_atom_ang": 0.1, "binding_energy_eV": {"r²SCAN": 227.83, "RPBE": 227.81, "PBEsol": 227.83}, "shifts": [{"from": "the substrate's own line", "eV": {"r²SCAN": -0.06, "RPBE": -0.08, "PBEsol": -0.07}, "initial-state_part_in_r²SCAN_eV": 0.15, "final-state_part_in_r²SCAN_eV": -0.21}], "in_r²SCAN": {"bader_charge_without_and_with_the_hole_e": [0.24, -0.17], "correction_for_the_hole's_images_already_included_eV": 0.0}}, {"line": "Mo 3d5/2", "atom": "Mo4", "which_is": "surface Mo bonded to 10 Mo, and to Cl and In of the species", "atoms_like_it_with_itself": 1, "bond_lengths_ang": {"Mo": "2.64 to 3.21", "species Cl": [2.51], "species In": [3.15]}, "height_over_the_clean_face's_outermost_heavy_atom_ang": 0.1, "binding_energy_eV": {"r²SCAN": 227.78, "RPBE": 227.76, "PBEsol": 227.77}, "shifts": [{"from": "the substrate's own line", "eV": {"r²SCAN": -0.12, "RPBE": -0.13, "PBEsol": -0.12}, "initial-state_part_in_r²SCAN_eV": 0.01, "final-state_part_in_r²SCAN_eV": -0.13}], "in_r²SCAN": {"bader_charge_without_and_with_the_hole_e": [0.17, -0.27], "correction_for_the_hole's_images_already_included_eV": 0.0}}, {"line": "Mo 3d5/2", "atom": "Mo5", "which_is": "surface Mo bonded to 10 Mo, and to In of the species", "atoms_like_it_with_itself": 3, "bond_lengths_ang": {"Mo": "2.63 to 3.22", "species In": [2.79]}, "height_over_the_clean_face's_outermost_heavy_atom_ang": 0.0, "binding_energy_eV": {"r²SCAN": 227.57, "RPBE": 227.57, "PBEsol": 227.57}, "shifts": [{"from": "the substrate's own line", "eV": {"r²SCAN": -0.32, "RPBE": -0.33, "PBEsol": -0.32}, "initial-state_part_in_r²SCAN_eV": -0.25, "final-state_part_in_r²SCAN_eV": -0.07}], "in_r²SCAN": {"bader_charge_without_and_with_the_hole_e": [-0.09, -0.54], "range_of_the_like_atoms'_initial-state_shifts_from_this_one_eV": [0.0, 0.16], "correction_for_the_hole's_images_already_included_eV": 0.0}}, {"line": "Mo 3d5/2", "atom": "Mo6", "which_is": "surface Mo bonded to 10 Mo, and to Cl of the species", "atoms_like_it_with_itself": 6, "bond_lengths_ang": {"Mo": "2.64 to 3.20", "species Cl": [2.59]}, "height_over_the_clean_face's_outermost_heavy_atom_ang": 0.0, "binding_energy_eV": {"r²SCAN": 227.72, "RPBE": 227.71, "PBEsol": 227.72}, "shifts": [{"from": "the substrate's own line", "eV": {"r²SCAN": -0.17, "RPBE": -0.19, "PBEsol": -0.18}, "initial-state_part_in_r²SCAN_eV": -0.01, "final-state_part_in_r²SCAN_eV": -0.16}], "in_r²SCAN": {"bader_charge_without_and_with_the_hole_e": [0.12, -0.3], "range_of_the_like_atoms'_initial-state_shifts_from_this_one_eV": [-0.05, 0.04], "correction_for_the_hole's_images_already_included_eV": 0.0}}], "agreement_of_the_functionals": {"shifts_whose_sign_they_agree_on": 5, "shifts_whose_sign_they_disagree_on": 0, "other_shifts_within_0.1_eV_of_zero_in_one_or_more": 1, "their_mean_span": "0.11 eV, or 8% of the shifts' mean size"}, "clean_face's_top_atoms'_binding_energies_in_r²SCAN_eV": ["Mo bonded to 10 Mo, 0.0 Å deep: 227.71", "Mo bonded to 14 Mo, 2.1 Å deep: 228.03"], "structure": {"about": "In Å, with z along the outward normal. The atoms with lines are numbered, and the rest of the species and the slab's nearest atoms follow.", "cell_ang": [[10.891, 0.0, 0.0], [-3.63, 10.268, 0.0], [0.0, 0.0, 19.0]], "atoms": ["In1 0.00 0.00 0.00", "Cl2 -5.07 -0.40 -0.32", "Mo3 -4.72 1.44 -2.16", "Mo4 -1.84 1.33 -2.17", "Mo5 0.80 1.42 -2.27", "Mo6 -3.73 6.44 -2.23", "Cl -5.25 5.62 -0.31", "Cl -3.16 2.38 -0.30", "Mo -6.55 6.56 -2.22", "Mo -3.70 -1.26 -2.23", "Mo -2.80 3.91 -2.26", "Mo -6.51 -1.18 -2.24", "Mo -5.61 3.95 -2.23", "Mo 1.69 2.66 -4.41", "Mo -4.65 5.22 -4.38", "Mo -1.06 6.51 -2.27", "Mo 3.47 1.41 -2.27", "Mo -1.06 -1.21 -2.28", "Mo -0.13 0.09 -4.41", "Mo -1.04 2.66 -4.40", "Mo -2.83 7.79 -4.42", "Mo -3.75 2.66 -4.38", "Mo -0.13 3.97 -2.27", "Mo -2.87 0.10 -4.37", "Mo -5.58 0.08 -4.39", "Mo 1.72 -1.19 -2.24", "Mo -1.94 5.24 -4.42", "Mo -6.47 2.63 -4.40", "Mo 2.61 0.08 -4.40", "Mo 2.59 3.94 -2.27", "Mo -5.56 7.78 -4.40"]}, "run_times": ["the ground state of a slab in VASP, in PBEsol and then RPBE and then r²SCAN (68 atoms): 2,542 s on 16 vCPUs (AMD EPYC).", "a core hole of a slab in VASP, in PBEsol and then RPBE and then r²SCAN, 6 runs (68 atoms): 2,076 to 3,711 s each on 16 vCPUs (AMD EPYC, Intel Xeon)."]}